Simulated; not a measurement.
{"formula": "WO3", "space_group": "P2_1/c", "property": "core-level binding energy in X-ray photoemission", "of": {"line": "W 4f7/2"}, "method": {"name": "HSE06 without the valence electrons' spin–orbit coupling, with a core electron taken out of one atom in a supercell of 64 atoms, and the valence electrons relaxed (ΔSCF)", "program": "dft", "known_error": "In our tests without moments, this calculation in HSE06 put 15 measured lines of elements past Ti too low by 0.4 to 2.8 eV, so only differences between one element's crystals should be set against measurements."}, "notes": ["The hole leaves the supercell charged. The DFT code adds 0.41 eV for its periodic images, with the electrons' permittivity of 4.7 to 6.1 that it gives in r²SCAN.", "Counted from the valence band's top, an energy tells as much of that top as of the atom's charge, and a spectrum that is counted from the Fermi level would lie higher.", "The sites of W are numbered as the structure lists them, and a value without a site is the mean over its atoms.", "The energies are the calculation's own, with no measured line to set their scale. In the supercell, the DFT code's search for a lower state of the electrons was off. Satellites, vibrations and surfaces are left out.", "The remaining notes are on the crystal's structure and ground state.", "The gap in r²SCAN is typically 20 to 30% too narrow, by our tests."], "structure": {"cell": {"a": 7.341, "b": 7.554, "c": 10.603, "beta": 133.12}, "sites": [["W", "4e", 0.0331, 0.0301, 0.2807], ["W", "4e", 0.4688, 0.5255, 0.7168], ["O", "4e", 0.0229, 0.2406, 0.7353], ["O", "4e", 0.2134, 0.0106, 0.9951], ["O", "4e", 0.2238, 0.0355, 0.5055], ["O", "4e", 0.2787, 0.5339, 0.2787], ["O", "4e", 0.2801, 0.5336, 0.7807], ["O", "4e", 0.5026, 0.7405, 0.2206]], "relaxed_in": "r²SCAN", "starting_structure": "a measured one from the Crystallography Open Database"}, "values": {"binding_energy_from_the_valence_band_top_eV": 32.5, "binding_energy_from_the_valence_band_top_by_site_eV": {"W1": 32.5, "W2": 32.51}, "counted_from": "the valence band's top"}, "ground_state": {"method": "r²SCAN", "program": "dft", "energy_above_hull_meV_per_atom": 0, "magnetic_order": "none"}, "notes_on_the_results": {"notes": ["The same calculation in plain r²SCAN gives a mean of 33.47 eV. Part of that difference is the core's own, and alike in all of the element's crystals."]}, "run_times": {"this_property": ["HSE06 single point (32 atoms, 16 k-points): 28 s on 16 vCPUs (AMD EPYC).", "r²SCAN DFPT permittivity and Born charges with their ground state (32 atoms, 48 k-points, 48-point k-mesh for the density and further k-points of its own for the field's response): 2.6 min on 16 vCPUs (AMD EPYC).", "pydefect, image-charge correction: 3 s on 4 vCPUs (AMD EPYC).", "HSE06 ΔSCF core-level binding energy from a ground state and a spin-polarised core-hole run, 2 runs (64 atoms, 8 k-points): 19 to 20 min each on 32 vCPUs (AMD EPYC).", "r²SCAN single point (32 atoms, 16 k-points): 14 s on 4 vCPUs (AMD EPYC).", "r²SCAN ΔSCF core-level binding energy from a ground state and a spin-polarised core-hole run, 2 runs (64 atoms, 8 k-points): 64 to 68 s each on 16 vCPUs (AMD EPYC).", "Together these used 22 vCPU-hours."]}}